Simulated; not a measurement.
{"film": "amorphous In–Ga–Zn oxide (In:Ga:Zn = 1:1:2)", "defect": "an oxygen vacancy", "method": "Plane-wave PAW DFT in VASP 6.6.1, with the potentials In_d, Ga_d_GW, Zn, O and H, at 450 eV, in a periodic amorphous cell of about 72 metal atoms, made self-consistent at the one k-point (¼, ¼, ¼). Each run begins with a rough one in PBEsol, which in a charged cell gives a BRMIX warning, as it starts from neutral atoms. Every run is a single point at a structure that r²SCAN relaxed in our DFT code, in a cell that a learned potential had quenched. A defect's structure is a minimum from a search about one site. It needn't be the lowest there, nor its charge the stable one. The cell has one defect for about 100 O, and a uniform background cancels any charge. Its O are matched to the perfect film's by the least movement, which also names any vacant site, and a distance from the defect is from the nearest of that site and its H. The O K edge is the absorption of X-rays by one O's 1s electron, in the dipole approximation, as the mean of three polarisations. The cell is made self-consistent, without spin, with a whole 1s electron or half of one taken from that O and from the cell, in the meta-GGA r²SCAN or LAK. With that density held, the empty levels are found at four special k-points. A line's energy is its level, plus the cost in total energy of the whole hole in the same functional, plus one constant for each method, which puts crystalline ZnO's highest peak at 537.6 eV, the median of seven published spectra, which span 1.1 eV. Lines are Gaussians, 1 eV wide at half height, and there are no vibrations or excitations of a second electron. Everything is for 528 to 548 eV. The edge is where the cross-section first reaches 0.25 Mb, the mean energy is weighted by it, and a peak is a maximum that stands out by 3% of the highest. An initial-state shift is the depth of r²SCAN's 1s level with no hole, less the mean in the perfect cell. For that, the levels of the half of the atoms that lie furthest from the defect are aligned with the perfect cell's. The O is the hydroxyl's, or at a vacancy the one within 4 Å whose level the vacancy changes most, up or down. It's compared with the O at the same site of the perfect film. A film's spectrum would be the mean over all its O. The initial-state shifts aren't corrected for the charged defect's periodic images or background. In, Ga and Zn count as bonded to O within 2.65, 2.35 and 2.5 Å, and to H within 2.45, 2.2 and 2.25, and H to O within 1.3.", "film's_making": "The film is modelled by 8 cubic, periodic and stoichiometric cells of 162 atoms, with no surface and no hydrogen of their own. A learned potential cooled each from a melt, at 30 K/ps from 1,900 to 700 K, at no pressure. Most compositions were cooled more slowly, but those like this one then tend to crystallise. r²SCAN relaxed the cells to zero pressure, though a cube keeps a shear stress of about 1 GPa, and aged them: it put a vacancy (neutral, and +2) or a proton at each O, or a hydride beside each metal atom, relaxed, undid that and relaxed again, and kept any form that was over 0.04 eV lower with no O–O or metal–metal bond. A wider search can still find lower ones. A sputtered or ALD film isn't made so, and its structure may differ.", "known_errors": "At three sites in r²SCAN with a whole hole, a 3×3×3 mesh in place of the four k-points changed the cross-section by 1% on average, and moved the edge and peaks by at most 0.1 eV, though a faint peak can come or go. No larger cell was tried, and no second code has repeated a spectrum.", "lab_check": "Six measured peaks of crystalline β-Ga₂O₃, In₂O₃ and Mg(OH)₂ were compared with our nearest ones. On the scale that we had fixed beforehand, from the highest peaks of ZnO and MgO, r²SCAN's with a whole hole were 1.0 eV off on average, or 30% of the peaks' spacing, which misses our bar of 15%. That matched different peaks of MgO, so after seeing the spectra we set the scale here on ZnO alone. On it the miss is 0.5 eV (15%) with a whole hole in either functional, which is no fresh test. Half a hole does as well on the oxides, but gives no separate first peak in the hydroxide. The heights weren't checked, and we found no measured spectrum of a film like these or of a defect.", "series": "O K edges: oxygen vacancies in amorphous In–Ga–Zn oxide (In:Ga:Zn = 1:1:2)", "cell": {"name": "cell 3, site 109, from a later search", "atoms_with_no_defect": "In18 Ga18 Zn36 O90", "side_Å": 12.61, "film's_density_g/cm³": 5.67}, "charge": "+2", "metals_about_the_vacant_site_in_the_perfect_film": "In2Zn2", "atoms_within_4_Å_of_the_defect_or_described_below,_by_their_numbers_in_this_cell,_xyz_in_Å": "the vacant site: 0.00 0.00 0.00; O 116: 1.16 -0.41 1.32; Zn 63: 1.74 0.49 -0.37; O 158: 0.76 -1.10 -1.47; In 7: -0.18 1.13 1.95; In 16: -1.53 -0.51 -1.70; O 135: -1.43 1.61 -1.47; Zn 50: 0.51 -2.18 1.60; O 157: 1.34 2.30 1.04; O 124: 1.55 1.47 -2.12; O 147: -3.00 -0.35 0.23; O 143: -1.60 -0.10 2.91; Ga 22: 0.07 2.50 -2.19; Ga 29: 1.22 -2.87 -1.23; O 153: -1.81 2.49 1.39; O 74: 0.16 -3.38 0.27; Zn 61: 1.53 -0.26 -3.14; Zn 65: -2.63 -1.45 1.93; O 127: -1.78 -2.61 -1.68; O 160: 3.64 -0.02 -0.32; O 125: -0.60 -0.25 -3.68; Zn 42: -3.43 1.41 0.95; O 128: 1.06 1.09 3.66", "O": "atom 74", "is": "the most changed O within 4 Å", "neighbours_(and_how_many_O_each_metal_has)": "Zn at 1.83 Å (3 O), Ga at 1.86 Å (4 O), Ga at 1.91 Å (4 O)", "from_the_defect_Å": 3.4, "in_the_perfect_film": "Ga at 1.82 Å (4 O), Zn at 1.89 Å (4 O), Zn at 2.03 Å (4 O)", "moved_from_there_Å": 0.32, "initial-state_shift_in_r²SCAN_eV": 0.39, "of_which_the_change_from_the_perfect_film_eV": 1.05, "absorption_in_the_perfect_film": {"cross-section_in_Mb_at_every_0.5_eV_from_528_eV": {"r²SCAN, whole hole": "0.00 0.00 0.00 0.00 0.01 0.03 0.06 0.11 0.18 0.30 0.49 0.71 0.86 0.92 0.95 1.03 1.20 1.22 1.03 0.92 0.77 0.62 0.56 0.52 0.42 0.35 0.36 0.37 0.33 0.28 0.26 0.26 0.26 0.28 0.30 0.34 0.36 0.36 0.39 0.44 0.46", "r²SCAN, half a hole": "0.00 0.00 0.00 0.01 0.02 0.05 0.09 0.12 0.18 0.29 0.43 0.59 0.71 0.76 0.80 0.95 1.23 1.44 1.43 1.27 1.05 0.90 0.84 0.70 0.56 0.53 0.53 0.48 0.40 0.34 0.32 0.31 0.32 0.34 0.37 0.38 0.38 0.39 0.44 0.48 0.47", "LAK, whole hole": "0.00 0.00 0.00 0.00 0.01 0.03 0.07 0.12 0.19 0.31 0.51 0.69 0.82 0.91 0.95 1.04 1.19 1.16 0.98 0.89 0.75 0.60 0.53 0.49 0.40 0.33 0.34 0.35 0.32 0.27 0.25 0.25 0.25 0.26 0.29 0.33 0.35 0.35 0.38 0.43 0.45"}, "peaks_in_eV_(and_Mb)": {"r²SCAN, whole hole": "536.3 (1.24)", "r²SCAN, half a hole": "536.7 (1.46)", "LAK, whole hole": "536.2 (1.21)"}, "edge_eV": {"r²SCAN, whole hole": 532.35, "r²SCAN, half a hole": 532.33, "LAK, whole hole": 532.29}, "mean_energy_eV": {"r²SCAN, whole hole": 538.42, "r²SCAN, half a hole": 538.72, "LAK, whole hole": 538.37}}, "absorption_with_the_defect": {"cross-section_in_Mb_at_every_0.5_eV_from_528_eV": {"r²SCAN, whole hole": "0.00 0.00 0.00 0.00 0.00 0.00 0.02 0.07 0.14 0.29 0.47 0.52 0.53 0.64 0.69 0.72 0.89 1.10 1.24 1.13 0.96 0.94 0.99 0.84 0.62 0.53 0.50 0.46 0.41 0.41 0.42 0.35 0.30 0.30 0.32 0.34 0.34 0.38 0.39 0.40 0.41", "r²SCAN, half a hole": "0.00 0.00 0.00 0.00 0.00 0.01 0.04 0.08 0.17 0.32 0.46 0.51 0.54 0.56 0.55 0.61 0.79 1.03 1.17 1.09 1.08 1.31 1.41 1.14 0.89 0.76 0.69 0.62 0.58 0.58 0.49 0.40 0.37 0.38 0.39 0.39 0.42 0.44 0.45 0.47 0.48", "LAK, whole hole": "0.00 0.00 0.00 0.00 0.00 0.01 0.03 0.09 0.17 0.34 0.47 0.46 0.48 0.59 0.64 0.71 0.90 1.09 1.19 1.06 0.90 0.90 0.96 0.81 0.61 0.53 0.49 0.45 0.39 0.39 0.40 0.33 0.28 0.29 0.31 0.32 0.33 0.37 0.38 0.39 0.41"}, "peaks_in_eV_(and_Mb)": {"r²SCAN, whole hole": "537.0 (1.24), 538.9 (0.99)", "r²SCAN, half a hole": "537.0 (1.17), 538.9 (1.42)", "LAK, whole hole": "537.0 (1.19), 538.9 (0.96)"}, "edge_eV": {"r²SCAN, whole hole": 532.39, "r²SCAN, half a hole": 532.28, "LAK, whole hole": 532.26}, "mean_energy_eV": {"r²SCAN, whole hole": 538.99, "r²SCAN, half a hole": 539.37, "LAK, whole hole": 538.97}}, "change_from_the_perfect_film_eV": {"edge": {"r²SCAN, whole hole": 0.04, "r²SCAN, half a hole": -0.05, "LAK, whole hole": -0.03}, "mean energy": {"r²SCAN, whole hole": 0.57, "r²SCAN, half a hole": 0.64, "LAK, whole hole": 0.6}}, "run_times": ["r²SCAN ground state, with core levels and field gradients, in VASP, 2 runs (161 to 162 atoms): 491 to 555 s each on 16 vCPUs (AMD EPYC, Intel Xeon).", "r²SCAN single point with a core hole, and its absorption at that density, in VASP, 2 runs (161 to 162 atoms): 1,170 to 3,076 s each on 16 vCPUs (AMD EPYC, Intel Xeon).", "r²SCAN single point with half a core hole, and its absorption at that density, in VASP, 2 runs (161 to 162 atoms): 2,306 to 4,051 s each on 16 vCPUs (AMD EPYC).", "LAK single point with a core hole, and its absorption at that density, in VASP, 2 runs (161 to 162 atoms): 1,738 to 4,402 s each on 16 vCPUs (AMD EPYC, Intel Xeon).", "LAK ground state, with core levels and field gradients, in VASP, 2 runs (161 to 162 atoms): 851 to 1,077 s each on 16 vCPUs (AMD EPYC, Intel Xeon)."]}